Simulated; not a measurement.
{"formula": "TaW", "space_group": "Cm", "property": "plasma frequency and Fermi velocity", "method": {"name": "r²SCAN", "program": "The DFT code and BoltzTraP2 26.3.1", "known_error": "In our tests on 28 metals, its plasma frequencies missed the measured ones by 13% in the median and were mostly too high, most of all in the magnets Fe and FeSn, at 1.7 and 2.6 times the measured."}, "notes": ["BoltzTraP2 interpolated the bands from 1513 irreducible k-points. The sums over the Fermi surface are at 300 K, without spin–orbit coupling. The plasma frequency is Drude's, unscreened. All electrons are taken to have one mean free path λ, which isn't calculated. Correlations that make electrons heavier are left out."], "structure": {"cell": {"a": 10.266, "b": 3.217, "c": 6.451, "beta": 108.47}, "sites": [["Ta", "2a", 0, 0, 0], ["Ta", "2a", 0.0006, 0, 0.4938], ["Ta", "2a", 0.3249, 0, 0.659], ["W", "2a", 0.3265, 0, 0.1595], ["W", "2a", 0.6661, 0, 0.8334], ["W", "2a", 0.6676, 0, 0.3266]], "relaxed_in": "r²SCAN", "starting_structure": "a calculated one from the Alexandria database"}, "values": {"plasma_frequency_eV": 6.45, "rms_fermi_velocity_1e5_m_per_s": 6.31, "resistivity_times_mean_free_path_1e-16_ohm_m2": 8.14, "lowest_plasma_frequency_eV": 5.25, "highest_plasma_frequency_eV": 7.0, "resistivity_times_mean_free_path_along_best_axis_1e-16_ohm_m2": 6.86, "resistivity_times_mean_free_path_along_worst_axis_1e-16_ohm_m2": 12.5}, "ground_state": {"method": "r²SCAN", "program": "dft", "energy_above_hull_meV_per_atom": 13, "magnetic_order": "none"}, "notes_on_the_results": {"notes": ["The plasma frequency is 7.00 eV along c, 6.95 along b and 5.25 normal to the bc plane, with a root mean square of 6.45.", "The resistivity times λ is 6.86 × 10⁻¹⁶ Ω m² along b, 7.00 along c and 12.5 normal to the bc plane, with a harmonic mean of 8.14.", "The remaining notes are on the crystal's structure and ground state.", "The crystal lies 13 meV per atom above another structure of this formula, one from OQMD in space group Imma."]}, "run_times": {"this_property": ["r²SCAN single point with band energies, 5 runs (6 atoms, 480 k-points): from 7 s (bands at 221 k-points) to 24 s (bands at 1,513 k-points) on 16 vCPUs (AMD EPYC), summing to 67 s.", "BoltzTraP2, band interpolation and Boltzmann transport, 3 runs (6 atoms, 8 bands): from 13 s (221 irreducible k-points) to 19 s (1,513 irreducible k-points) on 4 vCPUs (Intel Xeon), summing to 45 s.", "Together these used 21 vCPU-minutes."]}}